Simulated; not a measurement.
{"formula": "TaNb4Se2S2", "space_group": "C2/m", "property": "surface energy and work function", "of": {"face": "(1 0 0)", "termination": "S, with Nb at 0.69 Å beneath it as cut"}, "method": {"name": "r²SCAN on a slab", "program": "dft", "known_error": "In our r²SCAN tests, work functions were 0.2 eV too low on average and up to 0.7 (37 faces of 16 crystals), and five elements' mean surface energies within 21% of measurement; compounds' are untested."}, "notes": ["The surface stress is rough: in our test on one face of a metal, it went from 0.8 to 1.9 N/m with the mesh and the thickness.", "The cut isn't flat, but goes round some atoms.", "The cut breaks 12.4 Nb–Nb (3.12 to 3.15 Å), 6.2 Nb–S (2.48 Å) and 6.2 Nb–Se (2.63 Å) bonds per nm², for the two new faces together.", "The slab is bare and stoichiometric. A learned potential (PET-OMat) chose its cut and starting positions, from which r²SCAN relaxed it. A reconstruction may have been missed, and no other thickness was tried.", "The values leave out spin–orbit coupling."], "structure": {"cell": {"a": 13.739, "b": 3.383, "c": 9.54, "beta": 133}, "sites": [["Ta", "2a", 0, 0, 0], ["Nb", "4i", 0.3052, 0, 0.6811], ["Nb", "4i", 0.3732, 0, 0.0757], ["Se", "4i", 0.0569, 0, 0.3505], ["S", "4i", 0.2635, 0, 0.2009]], "relaxed_in": "r²SCAN", "starting_structure": "a calculated one, made by putting other elements into a structure from the Materials Project or the Crystallography Open Database and relaxing it with the learned potential PET-OMat", "slab": {"atoms": 54, "thickness_A": 15.1, "surface_cell": {"a": 6.77, "b": 9.54, "gamma": 90.0}}}, "values": {"surface_energy_J_per_m2": 0.92, "work_function_eV": 3.91, "tensile_surface_stress_averaged_over_directions_N_per_m": -0.7, "outer_atoms_move_out_from_slab_middle_A": {"S": {"least": 0.04, "greatest": 0.49}}}, "ground_state": {"method": "r²SCAN", "program": "dft", "energy_above_hull_meV_per_atom": 40, "magnetic_order": "none"}, "notes_on_the_results": {"notes": ["Relaxing doubles the face's cell."]}, "run_times": {"this_property": ["The learned potential PET-OMat, first guess at the structure, which DFT may not use (9 atoms): 11 s on 4 vCPUs (AMD EPYC).", "The learned potential PET-OMat, screening and relaxations of candidate slabs, 3 runs (at most 112 atoms): from 27 s (1 face) to 3.5 min (16 faces) on 16 vCPUs (AMD EPYC), summing to 5.0 min.", "r²SCAN relaxation in a fixed cell, 3 runs (cell with vacuum): from 27 s (18 atoms, 66 k-points, 8 steps) to 86 s (54 atoms, 24 k-points, 8 steps) on 16 vCPUs (AMD EPYC), summing to 2.5 min.", "r²SCAN single point, 6 runs: from 21 s (18 atoms, 128 k-points, cell with vacuum) to 68 s (18 atoms, 624 k-points) on 16 vCPUs, summing to 4.2 min.", "Together these used 3.1 vCPU-hours.", "These runs were for 3 cuts of its faces together."]}}